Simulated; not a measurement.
{"formula": "C10H10Br2CdN2", "space_group": "Pnnm", "property": "refractive index and optical absorption", "method": {"name": "r²SCAN+rVV10 by independent particles, moved to HSE06's gap, without excitons, local fields, phonons or spin–orbit coupling", "program": "dft", "known_error": "In our tests on 54 crystals with direct gaps over 1.2 eV, it missed the refractive index measured below the gap by 3% on average, while Abbe numbers were about a quarter too high, and absorption near the edge was often only half the measured."}, "notes": ["Local fields would lower the index and the absorption most for light polarised perpendicular to its chains.", "The onsets share the error of HSE06's gap. In our tests on 150 semiconductors to which it gave 1 to 4 eV, HSE06 missed the measured gap by 0.3 eV on average, and was up to about 1 eV too narrow in ionic ones.", "Coordinates of k are in the reciprocal axes of the conventional cell.", "The remaining notes are on the crystal's structure and ground state.", "The gap in r²SCAN+rVV10 is typically 20 to 30% too narrow, by our tests."], "structure": {"cell": {"a": 8.423, "b": 18.339, "c": 3.899}, "sites": [["N", "4g", 0.1809, 0.0956, 0], ["H", "4g", -0.001, 0.1701, 0], ["H", "4g", 0.1808, 0.2789, 0], ["H", "4g", 0.3741, 0.0273, 0], ["H", "4g", 0.4272, 0.8717, 0], ["H", "4g", 0.4718, 0.2574, 0], ["Cd", "2a", 0, 0, 0], ["C", "4g", 0.1271, 0.1642, 0], ["C", "4g", 0.2278, 0.2239, 0], ["C", "4g", 0.3375, 0.0839, 0], ["C", "4g", 0.3905, 0.2117, 0], ["C", "4g", 0.4469, 0.1405, 0], ["Br", "4g", 0.3202, 0.4281, 0]], "relaxed_in": "r²SCAN+rVV10", "starting_structure": "a measured one from the Crystallography Open Database"}, "values": {"refractive_index_at_long_wavelengths": 1.78, "electronic_permittivity": 3.18, "refractive_index_at_589_nm": 1.83, "refractive_index_at_589_nm_by_polarisation": {"along a": 1.91, "along b": 1.9, "along c": 1.65}, "birefringence_at_long_wavelengths": 0.241, "birefringence_at_589_nm": 0.267, "abbe_number": 27, "onset_of_direct_absorption_at_1_per_μm_eV": 4.43, "onset_above_band_gap_eV": 0.45, "onset_of_direct_absorption_at_10_per_μm_eV": 5.2, "direct_absorption_at_589_nm_per_μm": 0, "efficiency_of_an_ideal_solar_cell_0.5_μm_thick_by_direct_absorption_percent": 0.0}, "ground_state": {"method": "r²SCAN+rVV10", "program": "dft", "energy_above_hull_meV_per_atom": 186, "magnetic_order": "none"}, "notes_on_the_results": {"notes": ["Every transition is moved up by 0.86 eV, which makes the least direct gap 4.41 eV, as in HSE06. The band gap in HSE06 is 3.99 eV, and without phonons nothing is absorbed between the two.", "The transition across r²SCAN+rVV10's least direct gap, at a point near k = (0.13, 0.07, 0.47), is forbidden or nearly so: its Kane energy 2|p|²/m is under 0.01 eV. The first transition at that point whose mean Kane energy is 1 eV or more lies 0.80 eV higher.", "Some polarisation reaches 1 per μm at 4.42 eV, and at 4.76 eV all of them do, a spread of 0.34 eV. By axis, it is first reached at 4.42 eV along a, 4.44 eV along b and 4.76 eV along c.", "Up to 11 eV, the mean ε₂, smoothed, has peaks of 4.5 at 5.8 eV, 6.3 at 6.6 eV, 3.7 at 7.2 eV and 2.9 at 8.1 eV."]}, "run_times": {"this_property": ["HSE06 single point with band energies (50 atoms, 15 k-points, bands at 8 k-points): 48 s on 16 vCPUs (AMD EPYC).", "r²SCAN+rVV10 single point with independent-particle optics, 2 runs (50 atoms, 36 k-points): 23 s (1 k-point for the optics, 81 empty bands) and 6.5 min (136 empty bands) on 16 vCPUs (AMD EPYC).", "Together these used 2.0 vCPU-hours."]}}